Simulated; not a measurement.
{"formula": "NaPbInTe3", "space_group": "P2_1/m", "property": "electric field gradients and quadrupole couplings", "method": {"name": "r²SCAN+rVV10", "program": "dft", "known_error": "In our tests on 74 crystals, 83 quadrupole couplings of various elements lay typically 10% from the measured ones, and within 25% four times in five, though small ones can be far off."}, "notes": ["The gradients are for atoms at rest. Vzz is the tensor's principal value of largest size. A coupling is the size of eQVzz/h, for the isotope's tabulated quadrupole moment Q (Stone, IAEA, INDC(NDS)-0833, 2021). A site's number counts its element's sites in the structure's order.", "Spin–orbit coupling is left out, which can move the gradients at and beside Pb, In and Te. In our tests it moved some heavy elements' by next to nothing, and Bi's in Bi₂Se₃ by over half.", "We haven't compared a gradient at Pb with measurement, so the known error doesn't cover it.", "The remaining notes are on the crystal's structure and ground state.", "Without spin–orbit coupling, the gap in r²SCAN+rVV10 of a compound of Pb, Bi or Po can be far wider than the real one, as it is in PbTe and Bi₂Te₃."], "structure": {"cell": {"a": 9.071, "b": 4.526, "c": 11.304, "beta": 105.11}, "sites": [["Na", "2e", 0.2088, 0.25, 0.1632], ["Pb", "2e", 0.6682, 0.25, 0.1103], ["In", "2e", 0.0777, 0.25, 0.6313], ["Te", "2e", 0.0474, 0.25, 0.8638], ["Te", "2e", 0.549, 0.25, 0.8334], ["Te", "2e", 0.7821, 0.25, 0.4531]], "relaxed_in": "r²SCAN+rVV10", "starting_structure": "a calculated one from the Alexandria database"}, "values": {"sites": {"Na": {"Vzz_1e21_V_per_m2": 1.15, "asymmetry": 0.01, "isotope": "23Na", "quadrupole_coupling_size_MHz": 2.89, "highest_NQR_line_MHz": 1.44}, "Pb": {"Vzz_1e21_V_per_m2": -12.9, "asymmetry": 0.15}, "In": {"Vzz_1e21_V_per_m2": -9.26, "asymmetry": 0.23, "Vzz_axis": "towards a neighbouring Te", "isotope": "115In", "quadrupole_coupling_size_MHz": 173, "highest_NQR_line_MHz": 28.7}, "Te1": {"Vzz_1e21_V_per_m2": 40.6, "asymmetry": 0.13}, "Te2": {"Vzz_1e21_V_per_m2": 14.5, "asymmetry": 0.1}, "Te3": {"Vzz_1e21_V_per_m2": 13.0, "asymmetry": 0.5}}}, "ground_state": {"method": "r²SCAN+rVV10", "program": "dft", "energy_above_hull_meV_per_atom": 76, "magnetic_order": "none"}, "notes_on_the_results": {"notes": ["By Löwdin's projections, In's p orbital along the axis of Vzz holds 0.60 electrons, and the two across it 0.55 each on average. These counts move charge from anions to cations, so they compare only between sites with like neighbours, and to about 0.03 electron. In our tests an imbalance of under 0.2 electron followed the gradient poorly."]}, "run_times": {"this_property": ["r²SCAN+rVV10 single point with electric field gradients (12 atoms, 84 k-points): 16 s on 16 vCPUs (Intel Xeon).", "r²SCAN+rVV10 single point (12 atoms, 84 k-points): 19 s on 16 vCPUs (Intel Xeon).", "Together these used 9.3 vCPU-minutes."]}}